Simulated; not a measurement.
{"material": "amorphous HfZnO₃ on Si", "family": "amorphous insulators on silicon, germanium and other cubic channels", "design": {"channel": "Si", "host": "Hf", "guest": "Zn", "share": 0.5, "nitrogen": 0}, "what": "one periodic stack of amorphous HfZnO₃ and Si(001), with two interfaces", "formula": "Hf25Zn25O91Si88", "method": "A stack is periodic, with two abrupt interfaces on Si(001), and has no native oxide, interlayer, hydrogen or fixed charge. The insulator has just enough extra anions to take the electrons of the faces' cut bonds. The insulator was melted and quenched between the faces by the learned potential PET-MAD, with every mass set to 25 u, under restraints that keep the channel whole, its back bonds free of anions, the anions apart and the film unpolarised. Then r²SCAN relaxed it for up to about eight steps at one k-point, with the channel's inner planes held, and lined up the two sides by the potentials at their atoms. The insulator's edges are medians over 6 cells of the glass alone, which PET-MAD quenched and r²SCAN relaxed. They are from PBE0 with 1/ε∞ of exact exchange, in one snapshot of PET-MAD's zero-point and 300 K vibrations. The channel's edges are HSE06's at r²SCAN's lattice, with the valence edge raised as spin–orbit coupling raises r²SCAN's. The code is our DFT code, but for the channel's lattice and spin–orbit shift and the glass's ε∞, which are VASP's.", "check_against_measurements": {"summary": "This method failed its check, against internal photoemission from one group on 12 channels and photoemission from seven groups on silicon. Between channels, a change in the insulator's conduction edge over the channel's valence edge was 0.68 eV off (root mean square), where 0.5 was allowed and predicting no change gives 0.70. A change of insulator was 0.69 eV off for electrons, against 0.64, and 0.87 for holes, against 0.92. Without silica, both were about twice as far off as predicting no change. Against internal photoemission, the conduction edges of insulators other than silica lay 0.5 eV too low on silicon, on average, and 0.5 eV too high on germanium. Barriers for holes were 0.7 eV too high on average, and Al₂O₃'s and HfO₂'s on silicon 0.9 to 2.3 eV too high. Nine of the alloy channels weren't compared, SiGe among them. The channel's gap, which the barrier for electrons subtracts, is unchecked, as are the density, the permittivity and the bonds.", "properties": {}}, "caveats": ["The potential feels no long-range field, and it sets where the ions near the interface end up, and so the interface's dipole. Melting eight pairs again in r²SCAN moved their mean barriers by up to 0.7 eV, and the standard errors leave that out.", "A stack has a gap if r²SCAN gives it over 0.3 eV at its one k-point. The others are averaged in, and the mean is unsound if they are the majority.", "By our own rule, a cell is partly crystallised if its cations' strongest Bragg peak is over half a perfect crystal's. Glassy ones have 0.15 to 0.4 of it, and some lie between.", "The hybrid's gaps of these glasses can miss those of real films by about 2 eV either way. Silica's is 9.9 eV against a measured 8.9 (Afanas'ev and Stesmans, 2000)."], "against_photoemission": "This very pair wasn't compared. In the check's Al₂Hf₂O₇ on Si, the insulator's conduction edge over the channel's valence edge is 0.76 eV below one group's measured value, and the barrier for holes is 1.77 eV above one group's measured value. In the check's HfO₂ on Si, the insulator's conduction edge over the channel's valence edge is 0.65 eV below the median of 3 series of measurements (whose values span 0.1 eV), and the barrier for holes is 1.12 eV above the median of 6 series of measurements (whose values span 0.6 eV). In the check's Hf₀.₇Si₀.₃O₂ on Si, the insulator's conduction edge over the channel's valence edge is 0.37 eV below the median of 2 series of measurements (whose values span 0.5 eV), and the barrier for holes is 1.20 eV above the median of 2 series of measurements (whose values span 0.6 eV). In the check's Hf₀.₉Si₀.₁O₂ on Si, the insulator's conduction edge over the channel's valence edge is 0.25 eV below one group's measured value, and the barrier for holes is 0.63 eV above one group's measured value. This design may miss by another amount.", "this_stack": {"electron_barrier_ev": 0.598, "hole_barrier_ev": 3.294, "r2scan_gap_at_one_k_point_ev": 0.967}, "mean_of_all_stacks": {"electron_barrier_ev": 0.668, "hole_barrier_ev": 3.225, "percent_with_a_gap": 100.0}, "partly_crystallised": false, "strongest_bragg_peak_of_the_cations": 0.161, "mean_atom_of_the_channel_faces": {"bonds_to_insulator_anions": 2.0, "bonds_to_insulator_cations": 0.0, "bonds_along_the_face": 0.0, "share_with_under_four_bonds": 0.0}, "largest_force_left_ev_angstrom": 0.05, "quench_ps": 14.7, "structure_from_learned_potential": {"lattice_angstrom": [[10.88, 0.0, 0.0], [0.0, 10.88, 0.0], [0.0, 0.0, 31.387]], "sites_fractional": [["Si", 0.0182, 0.0271, 0.4317], ["Si", 0.2236, 0.2266, 0.4304], ["Si", 0.986, 0.4837, 0.4385], ["Si", 0.2724, 0.7759, 0.4357], ["Si", 0.4887, 0.9716, 0.4345], ["Si", 0.772, 0.2847, 0.4336], ["Si", 0.5168, 0.5126, 0.4329], ["Si", 0.7208, 0.726, 0.437], ["Si", 0.1197, 0.3752, 0.3904], ["Si", 0.3779, 0.1203, 0.3924], ["Si", 0.1294, 0.8801, 0.3915], ["Si", 0.3724, 0.6262, 0.3921], ["Si", 0.6277, 0.3788, 0.3888], ["Si", 0.8756, 0.1353, 0.3895], ["Si", 0.6266, 0.8694, 0.3896], ["Si", 0.8783, 0.6294, 0.3953], ["Si", 1.0, 0.2534, 0.3452], ["Si", 0.2523, 0.0016, 0.3466], ["Si", 0.0013, 0.752, 0.3493], ["Si", 0.249, 0.5007, 0.3481], ["Si", 0.5004, 0.2487, 0.3481], ["Si", 0.7509, 0.0012, 0.3477], ["Si", 0.4985, 0.7469, 0.3466], ["Si", 0.7554, 0.5054, 0.3475], ["Si", 0.125, 0.125, 0.3033], ["Si", 0.375, 0.375, 0.3033], ["Si", 0.125, 0.625, 0.3033], ["Si", 0.375, 0.875, 0.3033], ["Si", 0.625, 0.125, 0.3033], ["Si", 0.875, 0.375, 0.3033], ["Si", 0.625, 0.625, 0.3033], ["Si", 0.875, 0.875, 0.3033], ["Si", 0.0, 0.0, 0.26], ["Si", 0.25, 0.25, 0.26], ["Si", 0.0, 0.5, 0.26], ["Si", 0.25, 0.75, 0.26], ["Si", 0.5, 0.0, 0.26], ["Si", 0.75, 0.25, 0.26], ["Si", 0.5, 0.5, 0.26], ["Si", 0.75, 0.75, 0.26], ["Si", 0.125, 0.375, 0.2166], ["Si", 0.375, 0.125, 0.2166], ["Si", 0.125, 0.875, 0.2166], ["Si", 0.375, 0.625, 0.2166], ["Si", 0.625, 0.375, 0.2166], ["Si", 0.875, 0.125, 0.2166], ["Si", 0.625, 0.875, 0.2166], ["Si", 0.875, 0.625, 0.2166], ["Si", 0.0, 0.25, 0.1733], ["Si", 0.25, 0.0, 0.1733], ["Si", 0.0, 0.75, 0.1733], ["Si", 0.25, 0.5, 0.1733], ["Si", 0.5, 0.25, 0.1733], ["Si", 0.75, 0.0, 0.1733], ["Si", 0.5, 0.75, 0.1733], ["Si", 0.75, 0.5, 0.1733], ["Si", 0.125, 0.125, 0.13], ["Si", 0.375, 0.375, 0.13], ["Si", 0.125, 0.625, 0.13], ["Si", 0.375, 0.875, 0.13], ["Si", 0.625, 0.125, 0.13], ["Si", 0.875, 0.375, 0.13], ["Si", 0.625, 0.625, 0.13], ["Si", 0.875, 0.875, 0.13], ["Si", 0.998, 0.0028, 0.0894], ["Si", 0.2498, 0.2486, 0.0875], ["Si", 0.9998, 0.499, 0.0866], ["Si", 0.2519, 0.7465, 0.086], ["Si", 0.5011, 0.0001, 0.0838], ["Si", 0.7468, 0.2517, 0.085], ["Si", 0.4957, 0.5013, 0.0846], ["Si", 0.7438, 0.7562, 0.0855], ["Si", 0.1174, 0.3637, 0.0444], ["Si", 0.3722, 0.1274, 0.0423], ["Si", 0.1288, 0.8837, 0.0485], ["Si", 0.3609, 0.6167, 0.0384], ["Si", 0.6228, 0.3772, 0.04], ["Si", 0.8727, 0.1192, 0.0449], ["Si", 0.6211, 0.8775, 0.0363], ["Si", 0.8766, 0.6299, 0.0456], ["Si", 0.0144, 0.2177, 0.0007], ["Si", 0.2279, 0.0172, 0.001], ["Si", 0.99, 0.7789, 0.0073], ["Si", 0.2395, 0.4652, 0.9952], ["Si", 0.469, 0.2747, 0.9989], ["Si", 0.783, 0.9816, 0.9959], ["Si", 0.5118, 0.7201, 0.9972], ["Si", 0.7361, 0.5278, 0.001], ["Zn", 0.7562, 0.0548, 0.4735], ["O", 0.2649, 0.4918, 0.5445], ["O", 0.4842, 0.2587, 0.85], ["O", 0.1268, 0.5429, 0.6671], ["O", 0.7481, 0.527, 0.8408], ["O", 0.6144, 0.4477, 0.7721], ["O", 0.3444, 0.5908, 0.6346], ["O", 0.4557, 0.7344, 0.9496], ["Hf", 0.3649, 0.1881, 0.6042], ["O", 0.8118, 0.002, 0.7592], ["Zn", 0.2619, 0.5492, 0.8318], ["Zn", 0.7775, 0.3942, 0.7959], ["O", 0.7686, 0.8325, 0.6981], ["Zn", 0.8138, 0.3325, 0.6492], ["O", 0.6633, 0.7584, 0.7712], ["Zn", 0.443, 0.0953, 0.8325], ["O", 0.222, 0.7928, 0.6815], ["O", 0.2647, 0.2287, 0.9034], ["O", 0.2905, 0.2097, 0.5464], ["O", 0.9902, 0.472, 0.8859], ["O", 0.8406, 0.0334, 0.8563], ["O", 0.5706, 0.7085, 0.8629], ["Zn", 0.4653, 0.3701, 0.8018], ["Zn", 0.1614, 0.0967, 0.8588], ["O", 0.1106, 0.1244, 0.7953], ["Hf", 0.6067, 0.6206, 0.811], ["O", 0.0245, 0.2119, 0.8736], ["Zn", 0.9804, 0.6772, 0.5944], ["O", 0.9342, 0.4851, 0.781], ["O", 0.9003, 0.7684, 0.5486], ["Hf", 0.4458, 0.6267, 0.8981], ["O", 0.4951, 0.3319, 0.5676], ["Hf", 0.3069, 0.9508, 0.6692], ["O", 0.5151, 0.2248, 0.9533], ["O", 0.7617, 0.5043, 0.532], ["O", 0.2755, 0.3023, 0.47], ["O", 0.2554, 0.3393, 0.6239], ["O", 0.6195, 0.6175, 0.4428], ["O", 0.3726, 0.2527, 0.7653], ["O", 0.4776, 0.4549, 0.4782], ["Hf", 0.578, 0.7809, 0.7119], ["O", 0.5513, 0.057, 0.7862], ["O", 0.1263, 0.9645, 0.5387], ["O", 0.8084, 0.5045, 0.9547], ["O", 0.8808, 0.7614, 0.8171], ["O", 0.7159, 0.0186, 0.639], ["O", 0.6266, 0.8454, 0.5659], ["O", 0.1429, 0.4758, 0.9536], ["Zn", 0.9234, 0.8687, 0.8687], ["O", 0.7187, 0.2245, 0.4761], ["Hf", 0.2949, 0.618, 0.6968], ["Hf", 0.9367, 0.5929, 0.8381], ["O", 0.6282, 0.626, 0.9904], ["O", 0.6009, 0.753, 0.6475], ["O", 0.1124, 0.6411, 0.8304], ["Hf", 0.7974, 0.6549, 0.6673], ["O", 0.3978, 0.1818, 0.6716], ["O", 0.6117, 0.2408, 0.7186], ["Hf", 0.148, 0.3614, 0.8893], ["O", 0.157, 0.6998, 0.5783], ["Zn", 0.7162, 0.4444, 0.9], ["Zn", 0.7714, 0.1631, 0.731], ["Zn", 0.0523, 0.7927, 0.6915], ["O", 0.0639, 0.7144, 0.9683], ["O", 0.4357, 0.5454, 0.8191], ["Zn", 0.5917, 0.0067, 0.536], ["Zn", 0.1966, 0.2774, 0.779], ["Hf", 0.4634, 0.1247, 0.7318], ["O", 0.9316, 0.9797, 0.4718], ["O", 0.8057, 0.2254, 0.7892], ["O", 0.7767, 0.0328, 0.5352], ["O", 0.9375, 0.7942, 0.6431], ["O", 0.1239, 0.124, 0.4525], ["Hf", 0.976, 0.5779, 0.9385], ["Hf", 0.0166, 0.5003, 0.7218], ["Zn", 0.1392, 0.1429, 0.5268], ["Hf", 0.8486, 0.8267, 0.7583], ["O", 0.5654, 0.5986, 0.5676], ["O", 0.8035, 0.3246, 0.5857], ["Hf", 0.5714, 0.9275, 0.6208], ["O", 0.7906, 0.6206, 0.6052], ["O", 0.2491, 0.0492, 0.6199], ["Zn", 0.1227, 0.7253, 0.7799], ["Hf", 0.2502, 0.8852, 0.9001], ["O", 0.4219, 0.7112, 0.7289], ["Hf", 0.431, 0.3191, 0.9062], ["O", 0.4964, 0.9479, 0.6878], ["O", 0.0199, 0.4929, 0.5795], ["O", 0.3209, 0.0031, 0.8588], ["O", 0.2055, 0.7257, 0.4766], ["O", 0.3147, 0.4702, 0.8932], ["Zn", 0.7166, 0.0621, 0.8108], ["Hf", 0.5775, 0.4256, 0.7069], ["Zn", 0.1584, 0.621, 0.5193], ["O", 0.8782, 0.3818, 0.4522], ["Zn", 0.1321, 0.0089, 0.7499], ["O", 0.8735, 0.4741, 0.6804], ["O", 0.653, 0.599, 0.7045], ["O", 0.7739, 0.0519, 0.9508], ["O", 0.9886, 0.2378, 0.5331], ["Hf", 0.9448, 0.9373, 0.5371], ["O", 0.1213, 0.1169, 0.9876], ["O", 0.9416, 0.0244, 0.5961], ["O", 0.9538, 0.261, 0.9562], ["O", 0.5464, 0.4709, 0.9111], ["O", 0.9321, 0.6731, 0.7193], ["O", 0.0507, 0.0136, 0.6885], ["Zn", 0.9478, 0.1618, 0.8172], ["Hf", 0.3695, 0.3672, 0.5191], ["Zn", 0.4667, 0.686, 0.6078], ["O", 0.1856, 0.3809, 0.8278], ["O", 0.3845, 0.8531, 0.6139], ["O", 0.6372, 0.407, 0.6451], ["O", 0.1747, 0.5879, 0.7458], ["O", 0.1231, 0.3226, 0.7199], ["O", 0.8835, 0.8701, 0.9881], ["O", 0.2982, 0.0233, 0.7293], ["Hf", 0.8854, 0.9787, 0.6531], ["O", 0.0852, 0.9339, 0.8824], ["Hf", 0.8632, 0.1629, 0.9088], ["O", 0.2971, 0.723, 0.8802], ["Zn", 0.2851, 0.3233, 0.6861], ["Zn", 0.0397, 0.1883, 0.6953], ["Hf", 0.1972, 0.5094, 0.6068], ["Zn", 0.2285, 0.8702, 0.5786], ["Zn", 0.8479, 0.164, 0.5681], ["O", 0.8695, 0.1822, 0.678], ["O", 0.7556, 0.2815, 0.888], ["O", 0.9191, 0.6969, 0.8955], ["Hf", 0.6412, 0.4348, 0.5814], ["O", 0.0433, 0.8576, 0.7551], ["O", 0.5045, 0.0726, 0.5855], ["O", 0.381, 0.8751, 0.4497], ["O", 0.3987, 0.4539, 0.7058], ["Hf", 0.9253, 0.4109, 0.5345], ["O", 0.2758, 0.9463, 0.9591], ["O", 0.3587, 0.3753, 0.981], ["O", 0.5729, 0.0103, 0.4755], ["O", 0.0277, 0.514, 0.4886], ["Hf", 0.7222, 0.694, 0.5455], ["O", 0.7428, 0.7682, 0.4857]]}, "structure_after_r2scan": {"lattice_angstrom": [[10.88, 0.0, 0.0], [0.0, 10.88, 0.0], [0.0, 0.0, 31.387]], "sites_fractional": [["Si", 0.0185, 0.0261, 0.4287], ["Si", 0.2232, 0.2273, 0.4294], ["Si", 0.9877, 0.483, 0.4374], ["Si", 0.2713, 0.7751, 0.4349], ["Si", 0.4866, 0.9701, 0.4349], ["Si", 0.7753, 0.282, 0.4338], ["Si", 0.5192, 0.512, 0.432], ["Si", 0.7219, 0.7245, 0.4377], ["Si", 0.1211, 0.3763, 0.3898], ["Si", 0.3793, 0.1211, 0.393], ["Si", 0.1303, 0.8787, 0.3904], ["Si", 0.3734, 0.6254, 0.3924], ["Si", 0.6301, 0.377, 0.3892], ["Si", 0.8764, 0.1357, 0.3884], ["Si", 0.6272, 0.8695, 0.3907], ["Si", 0.8789, 0.6296, 0.3957], ["Si", 0.001, 0.2546, 0.3445], ["Si", 0.2535, 0.0024, 0.3465], ["Si", 0.0012, 0.7514, 0.3486], ["Si", 0.2506, 0.5016, 0.3475], ["Si", 0.5013, 0.2489, 0.3479], ["Si", 0.7504, 0.0006, 0.3476], ["Si", 0.4989, 0.747, 0.3468], ["Si", 0.7558, 0.505, 0.3475], ["Si", 0.125, 0.125, 0.3033], ["Si", 0.375, 0.375, 0.3033], ["Si", 0.125, 0.625, 0.3033], ["Si", 0.375, 0.875, 0.3033], ["Si", 0.625, 0.125, 0.3033], ["Si", 0.875, 0.375, 0.3033], ["Si", 0.625, 0.625, 0.3033], ["Si", 0.875, 0.875, 0.3033], ["Si", 0.0, 0.0, 0.26], ["Si", 0.25, 0.25, 0.26], ["Si", 0.0, 0.5, 0.26], ["Si", 0.25, 0.75, 0.26], ["Si", 0.5, 0.0, 0.26], ["Si", 0.75, 0.25, 0.26], ["Si", 0.5, 0.5, 0.26], ["Si", 0.75, 0.75, 0.26], ["Si", 0.125, 0.375, 0.2166], ["Si", 0.375, 0.125, 0.2166], ["Si", 0.125, 0.875, 0.2166], ["Si", 0.375, 0.625, 0.2166], ["Si", 0.625, 0.375, 0.2166], ["Si", 0.875, 0.125, 0.2166], ["Si", 0.625, 0.875, 0.2166], ["Si", 0.875, 0.625, 0.2166], ["Si", 0.0, 0.25, 0.1733], ["Si", 0.25, 0.0, 0.1733], ["Si", 0.0, 0.75, 0.1733], ["Si", 0.25, 0.5, 0.1733], ["Si", 0.5, 0.25, 0.1733], ["Si", 0.75, 0.0, 0.1733], ["Si", 0.5, 0.75, 0.1733], ["Si", 0.75, 0.5, 0.1733], ["Si", 0.125, 0.125, 0.13], ["Si", 0.375, 0.375, 0.13], ["Si", 0.125, 0.625, 0.13], ["Si", 0.375, 0.875, 0.13], ["Si", 0.625, 0.125, 0.13], ["Si", 0.875, 0.375, 0.13], ["Si", 0.625, 0.625, 0.13], ["Si", 0.875, 0.875, 0.13], ["Si", 0.9987, 0.002, 0.0893], ["Si", 0.2506, 0.2474, 0.0877], ["Si", 0.0003, 0.4982, 0.0865], ["Si", 0.2532, 0.7454, 0.0861], ["Si", 0.5028, 0.9985, 0.084], ["Si", 0.748, 0.2509, 0.0851], ["Si", 0.4967, 0.5004, 0.0846], ["Si", 0.7447, 0.7556, 0.085], ["Si", 0.1186, 0.3627, 0.0445], ["Si", 0.3726, 0.1246, 0.0428], ["Si", 0.1296, 0.8817, 0.0486], ["Si", 0.3633, 0.6164, 0.0379], ["Si", 0.6244, 0.3765, 0.0399], ["Si", 0.8739, 0.1192, 0.0446], ["Si", 0.6228, 0.8774, 0.0352], ["Si", 0.8774, 0.6284, 0.0448], ["Si", 0.018, 0.2157, 0.0009], ["Si", 0.229, 0.0148, 0.0014], ["Si", 0.9924, 0.7779, 0.0067], ["Si", 0.2451, 0.462, 0.9964], ["Si", 0.4713, 0.2708, 0.0001], ["Si", 0.7865, 0.9806, 0.9959], ["Si", 0.5128, 0.7199, 0.9966], ["Si", 0.7352, 0.5278, 0.0004], ["Zn", 0.7519, 0.0487, 0.4717], ["O", 0.2747, 0.4886, 0.5445], ["O", 0.4935, 0.2481, 0.8509], ["O", 0.1398, 0.5344, 0.6674], ["O", 0.759, 0.519, 0.8404], ["O", 0.6264, 0.4352, 0.7719], ["O", 0.3553, 0.5872, 0.6346], ["O", 0.4539, 0.7345, 0.9486], ["Hf", 0.3714, 0.1783, 0.6015], ["O", 0.8227, 0.994, 0.7577], ["Zn", 0.2731, 0.5477, 0.8333], ["Zn", 0.7901, 0.3851, 0.7964], ["O", 0.7774, 0.8123, 0.701], ["Zn", 0.8309, 0.3263, 0.6477], ["O", 0.6756, 0.7493, 0.773], ["Zn", 0.4603, 0.0813, 0.8347], ["O", 0.2412, 0.7878, 0.6852], ["O", 0.2714, 0.2215, 0.9033], ["O", 0.2986, 0.1997, 0.5444], ["O", 0.9986, 0.4687, 0.8872], ["O", 0.8576, 0.0286, 0.8562], ["O", 0.5829, 0.6959, 0.8635], ["Zn", 0.479, 0.3583, 0.8022], ["Zn", 0.1795, 0.0916, 0.8645], ["O", 0.1309, 0.1189, 0.7989], ["Hf", 0.6159, 0.6103, 0.811], ["O", 0.0356, 0.2066, 0.875], ["Zn", 0.9944, 0.6817, 0.5951], ["O", 0.9458, 0.4793, 0.7813], ["O", 0.9117, 0.7658, 0.5478], ["Hf", 0.4569, 0.6169, 0.8988], ["O", 0.5006, 0.3249, 0.5663], ["Hf", 0.3088, 0.9559, 0.6695], ["O", 0.5185, 0.2182, 0.9547], ["O", 0.7706, 0.502, 0.5333], ["O", 0.268, 0.3008, 0.4709], ["O", 0.2693, 0.3332, 0.6236], ["O", 0.6187, 0.6178, 0.4445], ["O", 0.3872, 0.2445, 0.7643], ["O", 0.478, 0.4495, 0.4766], ["Hf", 0.5893, 0.7735, 0.7137], ["O", 0.5683, 0.0522, 0.7876], ["O", 0.1311, 0.9615, 0.5337], ["O", 0.8103, 0.5004, 0.9547], ["O", 0.8951, 0.756, 0.8175], ["O", 0.7414, 0.0015, 0.6414], ["O", 0.6322, 0.838, 0.5686], ["O", 0.1499, 0.474, 0.9543], ["Zn", 0.9403, 0.8623, 0.8689], ["O", 0.7252, 0.2211, 0.4769], ["Hf", 0.3086, 0.6119, 0.6975], ["Hf", 0.9478, 0.5867, 0.8387], ["O", 0.6285, 0.6255, 0.987], ["O", 0.6119, 0.7466, 0.6495], ["O", 0.1214, 0.6368, 0.8296], ["Hf", 0.8113, 0.6465, 0.6695], ["O", 0.3896, 0.1535, 0.6715], ["O", 0.6236, 0.2277, 0.7159], ["Hf", 0.156, 0.3589, 0.8908], ["O", 0.17, 0.7018, 0.5792], ["Zn", 0.7264, 0.4372, 0.9001], ["Zn", 0.7858, 0.1533, 0.7291], ["Zn", 0.0694, 0.7891, 0.6924], ["O", 0.0686, 0.7138, 0.9679], ["O", 0.4473, 0.5317, 0.8207], ["Zn", 0.5971, 0.9938, 0.5369], ["Zn", 0.2148, 0.273, 0.7815], ["Hf", 0.4783, 0.1095, 0.7333], ["O", 0.9313, 0.9757, 0.4684], ["O", 0.8271, 0.2183, 0.7873], ["O", 0.7814, 0.0252, 0.5337], ["O", 0.9596, 0.8036, 0.6442], ["O", 0.1234, 0.1227, 0.4502], ["Hf", 0.9802, 0.5744, 0.9402], ["Hf", 0.0316, 0.4913, 0.7229], ["Zn", 0.1453, 0.1401, 0.5224], ["Hf", 0.8605, 0.8193, 0.7586], ["O", 0.5794, 0.5918, 0.5713], ["O", 0.8152, 0.32, 0.5848], ["Hf", 0.5861, 0.9239, 0.6244], ["O", 0.8123, 0.6281, 0.6067], ["O", 0.2552, 0.0366, 0.6134], ["Zn", 0.1337, 0.7208, 0.7791], ["Hf", 0.2667, 0.871, 0.9018], ["O", 0.4403, 0.69, 0.7319], ["Hf", 0.4391, 0.3105, 0.9068], ["O", 0.5139, 0.9427, 0.6912], ["O", 0.0338, 0.4928, 0.5783], ["O", 0.3408, 0.9912, 0.8627], ["O", 0.2011, 0.7239, 0.4753], ["O", 0.3239, 0.4624, 0.8951], ["Zn", 0.7361, 0.0597, 0.8103], ["Hf", 0.5911, 0.416, 0.7065], ["Zn", 0.1697, 0.6204, 0.5198], ["O", 0.8798, 0.3818, 0.4519], ["Zn", 0.1567, 0.9999, 0.7554], ["O", 0.8875, 0.4643, 0.6814], ["O", 0.6668, 0.5864, 0.7045], ["O", 0.7773, 0.0511, 0.9505], ["O", 0.9974, 0.2402, 0.5298], ["Hf", 0.9517, 0.9327, 0.5323], ["O", 0.1237, 0.1146, 0.9868], ["O", 0.9565, 0.0297, 0.5907], ["O", 0.959, 0.2601, 0.9559], ["O", 0.5557, 0.4608, 0.9113], ["O", 0.9504, 0.6662, 0.7193], ["O", 0.0975, 0.0137, 0.6845], ["Zn", 0.9664, 0.1581, 0.8186], ["Hf", 0.3735, 0.3618, 0.5179], ["Zn", 0.4782, 0.6865, 0.6097], ["O", 0.1937, 0.3793, 0.8292], ["O", 0.3987, 0.8545, 0.6196], ["O", 0.6513, 0.3975, 0.6444], ["O", 0.1881, 0.5806, 0.7462], ["O", 0.1397, 0.3183, 0.7218], ["O", 0.8876, 0.8701, 0.9869], ["O", 0.3197, 0.0051, 0.7343], ["Hf", 0.9173, 0.9876, 0.6482], ["O", 0.1042, 0.9237, 0.8826], ["Hf", 0.8712, 0.1587, 0.9089], ["O", 0.3105, 0.7106, 0.8774], ["Zn", 0.3004, 0.3119, 0.686], ["Zn", 0.065, 0.1818, 0.6965], ["Hf", 0.2096, 0.5048, 0.6073], ["Zn", 0.23, 0.8764, 0.579], ["Zn", 0.8539, 0.1642, 0.561], ["O", 0.8952, 0.1754, 0.6777], ["O", 0.7662, 0.2754, 0.885], ["O", 0.9272, 0.6912, 0.8959], ["Hf", 0.6479, 0.4242, 0.5807], ["O", 0.0557, 0.8563, 0.7545], ["O", 0.5198, 0.0682, 0.5881], ["O", 0.3793, 0.8737, 0.4501], ["O", 0.4131, 0.4428, 0.7036], ["Hf", 0.9372, 0.4128, 0.5333], ["O", 0.28, 0.9426, 0.9601], ["O", 0.3623, 0.3707, 0.9814], ["O", 0.5692, 0.0082, 0.4769], ["O", 0.0337, 0.5135, 0.4871], ["Hf", 0.7337, 0.6896, 0.5472], ["O", 0.7471, 0.7648, 0.4869]]}, "definitions": "The barrier for holes is the channel's valence edge less the insulator's, and that for electrons is the insulator's conduction edge less the channel's. By our own rule, the glass's valence edge passes over one filled level for every 20 anions, which in oxides usually puts it 0.2 to 0.7 eV under the highest, and with nitrogen can put it further. Its conduction edge passes over up to as many empty levels that are spread over fewer than ten atoms.", "run_times": ["r²SCAN and HSE06 on the channel's crystal in our DFT code (8 atoms): 26 s on 16 vCPUs (Intel Xeon).", "melt, quench and vibrations of the glass with PET-MAD, 6 runs (115 atoms): 2,592 to 3,859 s each on 4 vCPUs (AMD EPYC).", "r²SCAN relaxation of the glass in our DFT code, 6 runs (115 atoms): 152 to 586 s each on 16 vCPUs (AMD EPYC, Intel Xeon).", "levels of the glass in our DFT code, once with HSE06 and twice with dielectric-dependent PBE0, 6 runs (115 atoms): 566 to 1,072 s each on 16 vCPUs (AMD EPYC, Intel Xeon).", "melt and quench of the insulator on the channel with PET-MAD, 10 runs (229 atoms): 698 to 1,132 s each on 16 vCPUs (AMD EPYC, Intel Xeon).", "r²SCAN relaxation of the stack in our DFT code, 10 runs (229 atoms): 133 to 486 s each on 16 vCPUs (AMD EPYC, Intel Xeon)."]}